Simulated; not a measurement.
{"formula": "HfZrFe2", "space_group": "P4/mmm", "property": "magnetic ground state among collinear orders", "method": {"name": "r²SCAN", "program": "dft", "known_error": "On metals of V to Ni other than oxides and halides in our tests, it told rightly whether a magnet has a net moment or is an antiferromagnet in 82 of 96, made strong magnets' net moments 14% too large on average, and gave moments to 13 of 22 that have no magnetic order. Its competing phases and elements may have used any of our builds. Put on one zero, their energies agreed within 0.13 meV per atom in nine of ten, but about one magnetic run in fifty ended in another state."}, "notes": ["The moments are spins alone, and a site's is that within a sphere whose radius is about 0.4 of its atom's shortest bond.", "The values with spin–orbit coupling rest on a further run, with no atom moved and the spins started along c. All the others leave it out.", "r²SCAN puts the magnetic metals Cr, Fe and Co too low in energy beside many of their compounds, so one that has been made can seem unstable, most of all where that element is among its competing phases.", "Plain r²SCAN's moments in the antiferromagnetic metals that we tested were about right where the measured ones are large, but 1 to 2 μB too high where those are about 2 μB or less. Plain r²SCAN also gives moments, small or large, to many metals that have no magnetic order."], "caution": "Some of these results are doubtful; see the notes after them.", "values": {"magnetic_order": "antiferromagnetic", "kind_of_order_is_decided_in_this_method": true, "net_moment_μB_per_formula_unit": 0.0, "site_moments_μB": {"Fe": [1.25, -1.25]}, "with_spin_orbit": {"sizes_of_spin_moments_μB": {"Fe": 1.23}}, "without_it_on_the_same_k_points": {"sizes_of_spin_moments_μB": {"Fe": 1.23}}, "list_of_orders": [{"order": "the ground state's order (spins opposed in 1/3 of the Fe–Fe pairs at 3.15 Å and 2/3 at 4.45 Å)", "energy_meV_per_magnetic_atom": -40}, {"order": "spins opposed in 1/3 of the Fe–Fe pairs at 3.15 Å and half at 4.45 Å (0.1 μB on Zr and 0.8 μB on Fe)", "energy_meV_per_magnetic_atom": -1.7}, {"order": "parallel spins (0.3 μB on Zr and 0.8 μB on Fe)", "energy_meV_per_magnetic_atom": 0}]}, "structure": {"cell": {"a": 4.49, "c": 3.128}, "sites": [["Hf", "1a", 0, 0, 0], ["Zr", "1c", 0.5, 0.5, 0], ["Fe", "2e", 0, 0.5, 0.5]], "relaxed_in": "r²SCAN", "starting_structure": "a calculated one from the Alexandria database"}, "ground_state": {"method": "r²SCAN", "program": "dft", "energy_above_hull_meV_per_atom": 117}, "notes_on_the_results": {"notes": ["By their coarse meshes of k-points, the list's energies can be several meV off.", "Spins are opposed in all of the Fe–Fe pairs at 3.13 Å and in none at 3.18 Å. The spins form alternating (001) layers, 3.1 Å apart.", "This is the lowest state found from 14 collinear starts. The list's distances and energies, per Fe, are from rougher runs with fewer k-points, on the structure relaxed from parallel spins. With the two compared states relaxed and with the full k-points, this state lies 39 meV per Fe below the state whose large Fe spins are parallel. The list leaves out further states, from +2.4 up."]}}